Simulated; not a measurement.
{"title": "HF breaking the Si–O back bond of (*O)₂SiF₂, with a second HF as the proton's relay, on amorphous SiO₂ with 4.1 OH per nm², at site 2", "sort": "cleavage of a back bond", "process": "chemical etching, by neutral molecules or atoms in a vacuum, with no ions, light or solvent", "equation": "(*O)₂SiF₂ + HF(g) + HF(g) → (*O)SiF₃ + *OH + HF(g)", "notation": "A star marks an atom that is bound to the rest of the solid, a dot a dangling bond, and (g) one molecule or atom in the gas.", "surface": "amorphous SiO₂ with 4.1 OH per nm². On the reacting Si atom, F and F took the place of OH and OH. The values are those of this slab's site 2 alone, and a glass's other sites can differ widely, even with the same formula.", "molecules": ["HF, hydrogen fluoride"], "series": [{"series": "A molecule breaks one of a surface atom's bonds (the etchant: HF; the surface: amorphous SiO₂ with 4.1 OH per nm²; the site: 2; the bond: to *O (a back bond); the atom's end groups: F₂; the atom's bonds to the solid: 2)", "what_changes": "the proton's relay", "here": "HF"}, {"series": "A molecule breaks one of a surface atom's bonds (the etchant: HF; the proton's relay: HF; the surface: amorphous SiO₂ with 4.1 OH per nm²; the site: 2; the bond: to *O (a back bond); the atom's bonds to the solid: 2)", "what_changes": "the atom's end groups", "here": "F₂"}, {"series": "A molecule breaks one of a surface atom's bonds (the etchant: HF; the proton's relay: HF; the atom's end groups: F₂; the atom's bonds to the solid: 2; the kind of bond: one to the solid)", "what_changes": "the surface and its site", "here": "amorphous SiO₂ with 4.1 OH per nm²; site 2; (*O)₂SiF₂; bond to *O (a back bond)"}, {"series": "A molecule breaks one of a surface atom's bonds (the etchant: HF; the proton's relay: HF; the surface: amorphous SiO₂ with 4.1 OH per nm²; the site: 2; the atom's end groups at first: F₂; the kind of bond: one to the solid; the earlier steps' gas: HF)", "what_changes": "the number of earlier steps on that atom", "here": "0, (*O)₂SiF₂, bond to *O (a back bond)"}], "method": {"slab": "The slab was cut from a glass that the learned potential PET-MAD-S 1.6 quenched from the melt, and that r²SCAN+rVV10 relaxed to zero stress. Its lower part is held, and the cut bonds there are capped with H or OH. That potential chose which silanols to condense, and annealed the top, and r²SCAN+rVV10 then chose among several forms. For this record DFT relaxed all but the 34 held atoms of the slab's 99 (Si₂₉H₁₀O₅₈F₂), in a periodic cell of 12.05 by 12.04 Å at 91° (1.45 nm²) that is 25 Å high.", "dft": "Plane-wave PAW DFT, with a cutoff of 570 eV (around which the plane waves fade out), the Γ point alone, Gaussian smearing of 0.01 eV and a dipole correction. Each gas is one molecule in a box, at the same cutoff. Structures were converged on r²SCAN+rVV10's own forces, to 0.03 eV/Å unless a doubt says otherwise, by our optimiser, in which a learned potential only chooses the next point. Each energy is then a single point with a search for lower electronic states, magnetic ones included. The values in HSE06-D3(BJ), rev-vdW-DF2, RPBE and ωB97M-V are such single points on r²SCAN+rVV10's structures, and not those methods' own minima or saddles. RPBE has no dispersion term, so can put a state that dispersion binds, as it does a large adsorbed molecule, far too high.", "search": "Paths were searched with the potential PET-MAD (PET-MAD-S 1.6, learned from r²SCAN without spin), with D3(BJ) added. From 2 choices of reacting atoms it relaxed 217 poses with the bonds half made, tried to climb from 28 of them to saddles, and drove the bonds from 16 other starts, and found 40 paths, repeats included. 5 of the lowest paths were then tried in DFT. The record gives one that runs downhill from the gas if there is one, and otherwise the lowest, preferring those without side reactions. Each saddle has a negative curvature in DFT, and was followed down on both sides. A lower path, or another reaction altogether, may exist. Any barrier between the gas and the path's start wasn't searched for in DFT. Beside those counts, a second search from 40 new starts, with another learned potential, offered DFT two further paths. The lowest product was also sought by a second search, from new starts. Adsorbed forms were then sought again, by 236 relaxations on PET-MAD, this time also keeping those in which a proton passes to a base. DFT relaxed none of the new forms.", "clusters": "A value “on a cluster” is the slab's in ωB97M-V, plus the named method's less ωB97M-V's on H6F4O2Si2, which is cut from each structure around the reacting atoms, with H on its 4 cut bonds. A gas is its own cluster. Those runs are the DFT code's, all-electron and scalar-relativistic, with the functionals in x2c-TZVPPall with added diffuse functions, and with no counterpoise correction. CCSD(T) is on restricted Hartree–Fock orbitals, with a frozen core and frozen natural orbitals, in x2c-TZVPPall, and MP2 adds the step to x2c-QZVPPall with diffuse functions, without extrapolating. Whatever the cluster leaves out, such as most of a molecule's binding by dispersion, stays the hybrid's. As a test of the cut, the change from r²SCAN+rVV10 to ωB97M-V in the barrier differs by 0.06 eV between cluster and slab, or 8% of that value. The lowest product has a cluster of its own, around its reacting atoms and any other changed bonds, which is cut from the surface before the step too. No test of that cut is given.", "zero_point_terms": "They are harmonic, from the vibrations of 10 atoms at and around the reacting bonds, with all the others held.", "warnings": "The optimiser's points go through the program's interface for dynamics, which can warn of a trajectory's energy whenever the search jumps to an unrelated structure. A real change of electronic state at a given structure shows against its single point, and is then listed as a doubt."}, "known_errors": ["Where 17 saddles from the same search were set against experiments, mostly for small molecules on silicon and metals, r²SCAN+rVV10's energy from the gas was off by 0.38 eV on average (70% of their mean size), and too low in 16. Against seven measured activation energies of eliminations from silanes, halodisilanes and germanes in the gas, r²SCAN+rVV10 with zero-point terms was off by 0.18 eV on average (8%), and missed our mark on the changes between like reactions (0.28 eV off, or about 100% of their mean size). On those molecules ωB97M-V (7%) and CCSD(T) (5%) met our marks. The highest step of one atom's removal didn't predict the measured activation energies of eight whole etches of Si and SiO₂, and missed our mark. Three of those, all by halogens or their atoms, had a stage for which no path to a stable product was found, and the other five were off by 0.8 eV on average (about 80%).", "In a random 44 steps with a whole barrier, a harder search from another seed moved that by a mean 0.04 eV (3%), and lowered no highest saddle by over 0.05 eV, but in two it found only a barrier 0.3 or 0.5 eV (5 or 48%) higher. Of eight with a partial or stray path, it lowered one by 1.05 eV (75% of those barriers' mean). Of 11 with no barrier, it gave a saddle in one. ", "Energies are electronic ones, extrapolated to no smearing, with no zero-point, thermal or entropy terms and no spin–orbit coupling. They hold for this slab and coverage, and the slab's size wasn't varied for this case.", "A lower adsorbed form may still lie nearby. "], "doubts": ["This is one patch of 1.5 nm² of one glass, whose sites differ from each other and from other patches'. It has strained small rings, and hollows about 5 Å deep."], "reacting_bonds": {"mechanism_searched": "The reacting Si atom gains F, and the O atom from which it parts gains H. The proton goes by way of a second HF, which takes it and gives up one of its own.", "site_and_mechanism": "by a relay", "bonds_to_form": ["Si72–F100", "F102–H101", "O70–H103"], "bonds_to_break": ["F100–H101", "F102–H103", "Si72–O70"]}, "outcome": "Two saddles were found on the path. The step's largest rise is from the adsorbed complex to the products apart.", "values": [{"quantity": "barrier"}, {"quantity": "saddle's energy from the gas", "definition": "The energy of saddle 1 less that of the reactants apart. It's negative where the saddle lies below the gas's level.", "eV": {"r²SCAN+rVV10": -0.36, "CCSD(T) on a cluster": 0.09, "HSE06-D3(BJ)": -0.08, "rev-vdW-DF2": -0.18, "RPBE": 0.59, "ωB97M-V": -0.06}, "agreement": "The slab's 4 methods with dispersion agree on the sign, and span 0.30 eV, or 83% of r²SCAN+rVV10's value. RPBE, without dispersion, has the opposite sign to r²SCAN+rVV10. CCSD(T) on a cluster has the opposite sign to r²SCAN+rVV10.", "zero_point_term_to_add_eV": {"r²SCAN+rVV10": 0.06}}, {"quantity": "reverse barrier"}, {"quantity": "largest rise"}, {"quantity": "adsorption energy"}, {"quantity": "reaction energy", "definition": "The energy of the products apart less that of the reactants apart. It's negative where the step releases energy. The surface after was relaxed from this path's end, and may not be in its lowest form.", "eV": {"r²SCAN+rVV10": -0.31, "CCSD(T) on a cluster": -0.24, "HSE06-D3(BJ)": -0.24, "rev-vdW-DF2": -0.23, "RPBE": -0.07, "ωB97M-V": -0.27}, "agreement": "The slab's 4 methods with dispersion agree on the sign, and span 0.08 eV, or 26% of r²SCAN+rVV10's value. RPBE, without dispersion, has the same sign as r²SCAN+rVV10.", "zero_point_term_to_add_eV": {"r²SCAN+rVV10": 0.08}}, {"quantity": "reaction energy to the lowest product found", "definition": "The same equation's energy, to the lowest product of a separate search over sites and conformers, which a learned potential proposed and DFT relaxed. No path to that product was calculated. This case's series take this value. Its route or site: by a relay. In it O60 is bonded to H103 and Si46; Si72 is bonded to F98, F100, F99 and O70; F100 is bonded to Si72; H103 is bonded to O60.", "eV": {"r²SCAN+rVV10": -0.53, "CCSD(T) on a cluster": -0.45, "HSE06-D3(BJ)": -0.49, "rev-vdW-DF2": -0.53, "RPBE": -0.58, "ωB97M-V": -0.49}, "agreement": "The slab's 4 methods with dispersion agree on the sign, and span 0.04 eV, or 8% of r²SCAN+rVV10's value. RPBE, without dispersion, has the same sign as r²SCAN+rVV10."}, {"quantity": "reaction energy before anything leaves", "definition": "The energy of the path's end less that of the reactants apart.", "eV": {"r²SCAN+rVV10": -1.05, "CCSD(T) on a cluster": -0.89, "HSE06-D3(BJ)": -0.91, "rev-vdW-DF2": -0.91, "RPBE": -0.42, "ωB97M-V": -0.93}, "agreement": "The slab's 4 methods with dispersion agree on the sign, and span 0.14 eV, or 13% of r²SCAN+rVV10's value. RPBE, without dispersion, has the same sign as r²SCAN+rVV10.", "zero_point_term_to_add_eV": {"r²SCAN+rVV10": 0.18}}, {"quantity": "desorption energy of what leaves", "definition": "The energy of the products apart less that of the path's end. It includes the surface's relaxation afterwards, and no barrier to it was searched for. In r²SCAN+rVV10 its surface after the step lies 0.22 eV above the lowest product found, so a better way to the gas may need up to that much less.", "eV": {"r²SCAN+rVV10": 0.74, "CCSD(T) on a cluster": 0.65, "HSE06-D3(BJ)": 0.67, "rev-vdW-DF2": 0.68, "RPBE": 0.36, "ωB97M-V": 0.66}, "agreement": "The slab's 4 methods with dispersion agree on the sign, and span 0.08 eV, or 11% of r²SCAN+rVV10's value. RPBE, without dispersion, has the same sign as r²SCAN+rVV10.", "zero_point_term_to_add_eV": {"r²SCAN+rVV10": -0.1}}], "notes": ["The search met a form of the surface 0.02 eV below the one that it began from, and energies count from the lower. A state that doesn't share that form may be too high by about as much."], "states": {"about": "All of these are r²SCAN+rVV10's, unless a key names another method. An atom's number is its place in the cell, and a bonded neighbour is any atom within about 1.3 times the sum of the covalent radii, which at a saddle can be a mere contact. Energies count from the surface before the step, with any arriving gas far away. An imaginary wavenumber is from DFT's curvature along a direction that the optimiser's model gave, so its size is a lower limit. Stiff vibrations are the harmonic ones above 1300 cm⁻¹, of the atoms around the reacting bonds alone. A slab's gap and edges are those of the whole thin slab at its k-points, surface states and underside included, so they aren't the material's own. Where a molecule has no bound empty level, its LUMO is a state of its box. The dipole is the whole cell's, and is positive where its positive end is on top.", "in_order": [{"state": "the surface before the step", "is": "a minimum", "lengths_Å": {"Si72–O70": 1.61}, "bonded_neighbours_Å": {"O70": "Si72 1.61, Si79 1.63", "Si72": "F99 1.58, F98 1.58, O60 1.59, O70 1.61"}, "bader_charges_e": {"O70": -1.67, "Si72": 3.38}, "gap_eV": {"r²SCAN+rVV10": 6.34, "HSE06-D3(BJ)": 7.45}, "band_edges_from_the_vacuum_eV": {"r²SCAN+rVV10": {"highest_filled": -8.31, "lowest_empty": -1.97}, "HSE06-D3(BJ)": {"highest_filled": -9.24, "lowest_empty": -1.78}}, "dipole_e_Å": -0.56, "angles_deg": {"Si72–O70–Si79": 125}}, {"state": "the first arriving gas", "is": "a molecule of HF", "lengths_Å": {"F100–H101": 0.92}, "stiff_vibrations_per_cm": [4095], "bonded_neighbours_Å": {"F100": "H101 0.92", "H101": "F100 0.92"}, "bader_charges_e": {"F100": -0.72, "H101": 0.72}, "homo_lumo_gap_eV": {"r²SCAN+rVV10": 9.73, "HSE06-D3(BJ)": 10.74}}, {"state": "the second arriving gas", "is": "a molecule of HF", "lengths_Å": {"F102–H103": 0.92}, "stiff_vibrations_per_cm": [4095], "bonded_neighbours_Å": {"F102": "H103 0.92", "H103": "F102 0.92"}, "bader_charges_e": {"F102": -0.72, "H103": 0.72}, "homo_lumo_gap_eV": {"r²SCAN+rVV10": 9.73, "HSE06-D3(BJ)": 10.74}}, {"state": "the adsorbed complex", "is": "a minimum off the path, the lowest that was found with the gas whole, which may lie at another site", "lengths_Å": {"F102–H101": 3.13, "F100–H101": 0.97, "F102–H103": 0.95, "H101–O90": 1.53, "F102–H93": 1.78}, "stiff_vibrations_per_cm": [3087, 3497], "bonded_neighbours_Å": {"O90": "H91 0.97, Si69 1.65", "H93": "O92 0.97", "F100": "H101 0.97", "H101": "F100 0.97", "F102": "H103 0.95", "H103": "F102 0.95"}, "bader_charges_e": {"O90": -1.45, "H93": 0.66, "H101": 0.74, "H103": 0.76, "sum over the atoms from the gas": -0.04}, "gap_eV": {"r²SCAN+rVV10": 6.19, "HSE06-D3(BJ)": 7.33}, "dipole_e_Å": -0.98}, {"state": "the path's start", "is": "a minimum", "energy_eV": -1.03, "lengths_Å": {"Si72–F100": 2.83, "F102–H101": 2.57, "O70–H103": 2.43, "F100–H101": 0.98, "F102–H103": 0.94, "Si72–O70": 1.61}}, {"state": "saddle 1", "is": "a saddle", "energy_eV": -0.36, "lengths_Å": {"Si72–F100": 1.87, "F102–H101": 1.17, "O70–H103": 1.21, "F100–H101": 1.14, "F102–H103": 1.14, "Si72–O70": 1.71}, "angles_deg": {"H101–F100–Si72": 118, "O70–Si72–F100": 83, "F100–H101–F102": 155, "H103–F102–H101": 85, "F102–H103–O70": 161, "Si72–O70–H103": 117}, "imaginary_wavenumber_per_cm": 748, "stiff_vibrations_per_cm": [1351, 1683, 2002], "bonded_neighbours_Å": {"O70": "H103 1.21, Si79 1.67, Si72 1.71", "Si72": "F99 1.60, F98 1.63, F100 1.87, O60 1.61, O70 1.71", "F100": "H101 1.14, Si72 1.87", "H101": "F100 1.14, F102 1.17", "F102": "H103 1.14, H101 1.17", "H103": "F102 1.14, O70 1.21"}, "bader_charges_e": {"O70": -1.6, "Si72": 3.38, "H101": 0.73, "F102": -0.73, "H103": 0.7}, "gap_eV": {"r²SCAN+rVV10": 6.3, "HSE06-D3(BJ)": 7.42}, "dipole_e_Å": -0.47}, {"state": "intermediate 1", "is": "a minimum", "energy_eV": -0.99, "lengths_Å": {"Si72–F100": 1.66, "F102–H101": 0.97, "O70–H103": 1.01, "F100–H101": 2.62, "F102–H103": 1.57, "Si72–O70": 1.8}}, {"state": "saddle 2", "is": "a saddle", "energy_eV": -0.94, "lengths_Å": {"Si72–F100": 1.63, "F102–H101": 0.97, "O70–H103": 1.0, "F100–H101": 2.71, "F102–H103": 1.61, "Si72–O70": 1.93}, "angles_deg": {"H101–F100–Si72": 131, "O70–Si72–F100": 81, "F100–H101–F102": 88, "H103–F102–H101": 113, "F102–H103–O70": 176, "Si72–O70–H103": 114}, "imaginary_wavenumber_per_cm": 40, "stiff_vibrations_per_cm": [1334, 3013, 3226], "bonded_neighbours_Å": {"O70": "H103 1.00, Si79 1.68, Si72 1.93", "Si72": "O60 1.62, O70 1.93, F98 1.62, F99 1.62, F100 1.63", "F100": "Si72 1.63", "H101": "F102 0.97", "F102": "H101 0.97", "H103": "O70 1.00"}, "bader_charges_e": {"O70": -1.53, "Si72": 3.39, "F100": -0.87, "H101": 0.75, "H103": 0.69}, "gap_eV": {"r²SCAN+rVV10": 6.26, "HSE06-D3(BJ)": 7.39}, "dipole_e_Å": -0.57}, {"state": "the path's end", "is": "a minimum", "energy_eV": -1.05, "lengths_Å": {"Si72–F100": 1.58, "F102–H101": 0.96, "O70–H103": 0.98, "F100–H101": 3.13, "F102–H103": 1.8, "Si72–O70": 2.79}, "stiff_vibrations_per_cm": [3273, 3567], "bonded_neighbours_Å": {"O70": "H103 0.98, Si79 1.63", "Si72": "F98 1.57, F99 1.57, F100 1.58, O60 1.60", "F100": "Si72 1.58", "H101": "F102 0.96", "F102": "H101 0.96", "H103": "O70 0.98"}, "bader_charges_e": {"O70": -1.48, "Si72": 3.39, "F100": -0.86, "H101": 0.74, "F102": -0.78, "H103": 0.65}, "gap_eV": {"r²SCAN+rVV10": 6.34, "HSE06-D3(BJ)": 7.49}, "dipole_e_Å": -0.58}, {"state": "the surface after the step", "is": "a minimum", "lengths_Å": {"Si72–F100": 1.58, "O70–H103": 0.96, "Si72–O70": 2.81}, "stiff_vibrations_per_cm": [3841], "bonded_neighbours_Å": {"O70": "H103 0.96, Si79 1.63", "Si72": "F98 1.57, F99 1.57, F100 1.58, O60 1.60", "F100": "Si72 1.58", "H103": "O70 0.96"}, "bader_charges_e": {"O70": -1.44, "Si72": 3.39, "F100": -0.86, "H103": 0.62}, "gap_eV": {"r²SCAN+rVV10": 6.36, "HSE06-D3(BJ)": 7.47}, "band_edges_from_the_vacuum_eV": {"r²SCAN+rVV10": {"highest_filled": -8.19, "lowest_empty": -1.82}, "HSE06-D3(BJ)": {"highest_filled": -9.1, "lowest_empty": -1.63}}, "dipole_e_Å": -0.4}, {"state": "the leaving gas", "is": "a molecule of HF", "lengths_Å": {"F102–H101": 0.92}, "stiff_vibrations_per_cm": [4092], "bonded_neighbours_Å": {"H101": "F102 0.92", "F102": "H101 0.92"}, "bader_charges_e": {"H101": 0.72, "F102": -0.72}, "homo_lumo_gap_eV": {"r²SCAN+rVV10": 9.74, "HSE06-D3(BJ)": 10.74}}]}, "structures": {"about": "Positions in Å of the reacting groups and the atoms that hold them, with the vacuum along +z. The minima and saddles are r²SCAN+rVV10's. The slab is periodic in its plane, so two bonded atoms may be printed a cell apart.", "the path's start": "O60 7.99 5.94 13.05; O70 9.76 6.67 14.97; Si72 8.64 5.64 14.47; Si79 11.37 6.42 14.93; F98 9.38 4.23 14.42; F99 7.50 5.46 15.55; F100 7.50 8.09 15.32; H101 7.21 8.99 15.11; F102 9.53 9.53 16.07; H103 8.99 8.78 15.90", "saddle 1": "O60 8.00 5.96 13.07; O70 9.86 6.81 15.08; Si72 8.48 5.93 14.60; Si79 11.46 6.34 14.97; F98 9.35 4.56 14.54; F99 7.48 5.41 15.74; F100 7.61 7.56 14.90; H101 8.22 8.42 15.34; F102 9.20 8.93 15.73; H103 9.70 7.94 15.46", "saddle 2": "O60 7.95 5.99 13.08; O70 9.69 7.03 14.89; Si72 8.06 6.02 14.69; Si79 11.29 6.52 14.91; F98 9.06 4.79 15.05; F99 6.78 5.22 15.27; F100 7.44 7.43 15.22; H101 8.54 9.90 15.41; F102 9.35 9.47 15.74; H103 9.54 7.98 15.18", "the path's end": "O60 7.81 5.97 13.09; O70 9.71 7.45 14.68; Si72 7.34 5.97 14.62; Si79 11.15 6.72 14.85; F98 8.36 5.22 15.55; F99 5.99 5.18 14.79; F100 7.04 7.40 15.22; H101 8.49 10.13 15.68; F102 9.28 9.79 16.10; H103 9.59 8.25 15.22"}, "run_times": ["r²SCAN+rVV10 relaxation, with the learned potential PET-MAD choosing the steps, 15 runs (99 to 103 atoms): 45 to 377 s each on 16 vCPUs (AMD EPYC, Intel Xeon).", "r²SCAN+rVV10 single point, with a search for lower electronic states, 20 runs (99 to 103 atoms): 39 to 131 s each on 16 vCPUs (AMD EPYC, Intel Xeon).", "search for the lowest product with the learned potential PET-MAD and D3(BJ), 2 runs (101 to 103 atoms): 394 to 1,349 s each on 16 vCPUs (AMD EPYC, Intel Xeon).", "search for the step's paths with the learned potential PET-MAD and D3(BJ) (103 atoms): 6,503 s on 16 vCPUs (AMD EPYC).", "starts for a second search with the learned potential PET-MAD and D3(BJ) (103 atoms): 624 s on 8 vCPUs (AMD EPYC).", "searches for saddles and their ends with a learned potential, and not DFT (103 atoms): 39 s on one shared H100.", "single points on a second search's paths with the learned potential PET-MAD and D3(BJ) (103 atoms): 267 s on 4 vCPUs (AMD EPYC).", "r²SCAN+rVV10 relaxation of a molecule in the DFT code, with the learned potential PET-MAD choosing the steps, 2 runs (2 atoms): 11 to 32 s each on 8 vCPUs (AMD EPYC, Intel Xeon).", "r²SCAN+rVV10 single point of a molecule in the DFT code, with a search for lower electronic states, 2 runs (2 atoms): 17 to 26 s each on 8 vCPUs (AMD EPYC).", "r²SCAN+rVV10 search for saddles and their ends in the DFT code, with the learned potential PET-MAD choosing the steps (103 atoms): 773 s on 16 vCPUs (AMD EPYC).", "first guesses at the step's saddles with the learned potential PET-MAD and D3(BJ) (101 atoms): 273 s on 16 vCPUs (Intel Xeon).", "relaxations with a learned potential, and not DFT (101 atoms): 42 s on one shared H100.", "checks of the proposed structures with the learned potential PET-MAD and D3(BJ) (101 atoms): 25 s on 8 vCPUs (Intel Xeon).", "rev-vdW-DF2 single point, with a search for lower electronic states, 2 runs (99 to 101 atoms): 46 s each on 16 vCPUs (AMD EPYC).", "RPBE single point, with a search for lower electronic states, 2 runs (99 to 101 atoms): 27 to 31 s each on 16 vCPUs (AMD EPYC).", "HSE06-D3(BJ) single point, with a search for lower electronic states, 2 runs (99 to 101 atoms): 14 to 19 s each on one H200.", "ωB97M-V single point, with a search for lower electronic states, 2 runs (99 to 101 atoms): 22 to 31 s each on one H200.", "rev-vdW-DF2 single point of a molecule in the DFT code, with a search for lower electronic states, 2 runs (2 atoms): 9 to 12 s each on 8 vCPUs (AMD EPYC, Intel Xeon).", "RPBE single point of a molecule in the DFT code, with a search for lower electronic states, 2 runs (2 atoms): 6 to 7 s each on 8 vCPUs (AMD EPYC, Intel Xeon).", "HSE06-D3(BJ) single point of a molecule in the DFT code, with a search for lower electronic states, 2 runs (2 atoms): 12 to 18 s each on 8 vCPUs (AMD EPYC, Intel Xeon).", "ωB97M-V single point of a molecule in the DFT code, with a search for lower electronic states, 2 runs (2 atoms): 30 to 56 s each on 8 vCPUs (AMD EPYC, Intel Xeon).", "rev-vdW-DF2 single points on 5 structures in the DFT code, with a search for lower electronic states (103 atoms): 138 s on 16 vCPUs (AMD EPYC).", "RPBE single points on 5 structures in the DFT code, with a search for lower electronic states (103 atoms): 138 s on 16 vCPUs (AMD EPYC).", "HSE06-D3(BJ) single points on 5 structures in the DFT code, with a search for lower electronic states (103 atoms): 55 s on one H200.", "ωB97M-V single points on 5 structures in the DFT code, with a search for lower electronic states (103 atoms): 100 s on one H200.", "r²SCAN+rVV10 force constants by finite differences in the DFT code, 6 runs (99 to 103 atoms): 329 to 682 s each on 16 vCPUs (AMD EPYC).", "r²SCAN+rVV10 force constants by finite differences in the DFT code, 2 runs (2 atoms): 25 to 37 s each on 8 vCPUs (AMD EPYC).", "search for adsorbed complexes with the learned potential PET-MAD and D3(BJ), 2 runs (103 atoms): 895 to 1,167 s each on 16 vCPUs (AMD EPYC).", "single points of a molecule or a capped cluster in HSE06-D3(BJ), ωB97M-V, r²SCAN+rVV10, in a triple-zeta basis, in the DFT code, 10 runs (2 to 14 atoms): 3 to 13 s each on 8 vCPUs (AMD EPYC, AMD EPYC 9755, Intel Xeon).", "CCSD(T) of a molecule or a capped cluster in a triple-zeta basis, with MP2 in a quadruple-zeta one, in the DFT code, 8 runs (10 to 14 atoms): 28 to 83 s each on 16 vCPUs (AMD EPYC, AMD EPYC 9755, Intel Xeon).", "CCSD(T) of a molecule or a capped cluster in a triple-zeta basis, with MP2 in a quadruple-zeta one, in the DFT code, 2 runs (2 atoms): 4 s each on 8 vCPUs (AMD EPYC, Intel Xeon)."]}